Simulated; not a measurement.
{"material": "amorphous Si₇₉H₂₁ at 2.191 g/cm³", "family": "covalent amorphous films", "design": {"base": "Si", "second": "H", "second_percent": 21, "third": null, "third_percent": 0, "fourth": null, "fourth_percent": 0, "packing": 98}, "nominal_atomic_percent": {"H": 21.0, "Si": 79.0}, "method": "One cell of this glass, which learned potentials quenched from the melt and DFT then relaxed. One cell's values scatter about the glass's. Springs hindered gas molecules from forming while it was hot, and where there is Si they also hinder any O from bonding to C or H. The density is an input. So fast a quench leaves far more dangling bonds than a real film has, and the composition may really crystallise or unmix. VASP then calculated the cells in r²SCAN+rVV10 at one k-point, without spin. A cell counts as relaxed if no force is over 0.15 eV/Å. A learned potential proposes how the ions follow a strain or a field, and directions in which it slides are pinned. That can leave one cell's modulus a fifth too high. The moduli are Voigt's averages, an upper bound. Neighbours are counted within 0.4 Å of the sum of their covalent radii but not across four-membered rings, and their means are over the atoms other than hydrogen. The mean bond length averages each kind of bond's median, and leaves out bonds to hydrogen. The formation energy is from the elements' crystals and molecules, whose runs had their own cutoff and k-meshes, with no correction. The electrons' responses are plain r²SCAN's. The spectrum is of independent electrons on a finer mesh, with the empty bands raised by HSE06's shift. The index is at 633 nm, from ε∞ in a finite field, with that spectrum's dispersion. A defect's absorption can pull a cell's index below √ε∞.", "check_against_measurements": {"summary": "Against measurements on deposited films, at their measured densities, this method's mean error, and its root-mean-square error in a change, were: Young's modulus 15% high and 31% (9 cases, and 4 with no value); index 31% high and 76% (10 cases, and 7 with no value); dielectric constant κ 4% low and 23% (13 cases, and 1 with no value). Over amorphous materials of all sorts, they were 1% high and 2% for 50 bond lengths, and 1% high and 13% for 53 coordination numbers. The index did no better than predicting no change. No formation energy or thermal conductivity was compared.", "properties": {"Young's modulus": {"bar": "missed, with an error in a change of 31%, against a bar of 22% and 143% for predicting no change", "least_change_taken_as_resolved": "37%"}, "dielectric constant κ": {"bar": "missed, with an error in a change of 23%, against a bar of 15% and 40% for predicting no change", "least_change_taken_as_resolved": "27%"}, "mean bond length": {"bar": "missed, with an error in a change of 2.7% among films, against a bar of 2% and 22% for predicting no change", "least_change_taken_as_resolved": "4%"}, "mean coordination number": {"bar": "missed, with an error in a change of 13% (15% among films), against a bar of 10% and 69% for predicting no change", "least_change_taken_as_resolved": "17%"}}, "failed": {"refractive index": "an error in a change of 76%, against a bar of 3.5% and 18% for predicting no change"}}, "atoms_in_the_cell": {"H": 24, "Si": 90}, "density_g_per_cm3": 2.191, "youngs_modulus_gpa": 98.434, "mean_coordination": 3.956, "mean_bond_length_angstrom": 2.338, "formation_energy_ev_per_atom": 0.22, "pressure_gpa": 2.293, "static_dielectric_constant": 12.797, "refractive_index": 3.974, "bulk_modulus_gpa": 66.371, "shear_modulus_gpa": 39.285, "electronic_dielectric_constant": 11.759, "hse06_gap_between_levels_at_gamma_ev": 1.167, "failures": [], "structure_from_the_learned_potential": {"cubic_cell_side_angstrom": 12.459, "positions_angstrom": {"H": [[12.124, 10.806, 0.792], [11.376, 8.388, 7.602], [7.744, 9.869, 8.895], [11.174, 7.812, 0.042], [0.342, 7.924, 4.21], [0.98, 7.505, 6.278], [9.715, 9.968, 0.51], [3.047, 6.09, 4.364], [7.134, 10.278, 11.487], [12.386, 5.656, 5.175], [9.248, 10.152, 9.797], [9.209, 9.682, 6.563], [7.683, 8.553, 5.763], [12.067, 11.834, 10.937], [6.482, 2.634, 6.841], [7.52, 10.801, 2.223], [9.818, 7.615, 4.044], [10.928, 9.379, 3.453], [8.888, 8.362, 10.312], [1.928, 11.286, 7.422], [12.423, 8.063, 1.883], [11.936, 8.886, 11.02], [10.755, 6.699, 6.23], [9.143, 9.143, 2.616]], "Si": [[0.652, 11.136, 4.727], [7.308, 0.271, 9.677], [0.986, 1.121, 1.124], [4.669, 8.558, 4.77], [11.15, 4.689, 8.719], [9.494, 11.443, 0.487], [9.803, 10.945, 6.045], [10.267, 5.381, 6.715], [3.223, 12.456, 10.276], [3.692, 7.498, 8.722], [10.003, 12.345, 2.596], [7.408, 11.71, 11.835], [2.625, 6.653, 2.377], [8.226, 1.023, 3.684], [3.055, 7.185, 0.202], [0.617, 9.05, 10.082], [1.289, 6.108, 11.698], [7.991, 5.456, 6.69], [12.21, 9.546, 8.036], [6.054, 0.985, 2.762], [9.022, 3.577, 11.209], [4.957, 0.236, 8.659], [1.784, 10.396, 2.853], [4.81, 6.824, 3.191], [4.262, 4.405, 10.03], [6.835, 9.393, 4.878], [1.241, 4.719, 2.308], [7.7, 9.412, 2.727], [10.913, 2.352, 8.661], [1.014, 8.22, 2.922], [10.663, 12.293, 11.192], [8.319, 6.989, 10.243], [5.095, 5.697, 8.262], [0.128, 0.89, 7.963], [2.519, 3.418, 8.755], [7.423, 2.589, 9.832], [6.451, 7.181, 11.656], [4.948, 3.029, 2.485], [2.043, 10.605, 11.199], [4.684, 12.375, 4.307], [11.546, 1.63, 2.398], [1.078, 11.282, 0.812], [8.567, 6.706, 1.048], [1.518, 10.065, 6.646], [4.234, 1.056, 12.056], [3.076, 1.42, 5.225], [5.121, 8.556, 10.306], [8.971, 3.207, 3.88], [4.728, 4.39, 6.33], [5.065, 10.688, 7.46], [6.465, 9.229, 8.554], [8.298, 0.217, 5.88], [12.304, 2.368, 4.506], [10.754, 2.098, 10.988], [4.729, 5.663, 11.984], [7.525, 3.349, 7.618], [3.994, 10.329, 3.385], [1.697, 4.0, 0.113], [10.119, 3.46, 1.908], [1.938, 3.292, 4.083], [9.464, 6.439, 3.205], [0.893, 5.137, 8.318], [2.744, 5.027, 5.39], [0.902, 0.739, 5.741], [1.597, 6.949, 9.582], [1.584, 1.508, 9.699], [5.935, 3.952, 0.628], [3.573, 8.972, 6.835], [3.995, 2.294, 7.213], [5.001, 9.999, 1.31], [11.36, 5.396, 2.135], [8.23, 4.38, 0.758], [7.068, 6.945, 8.219], [10.105, 5.533, 10.625], [0.911, 6.026, 6.215], [0.492, 2.268, 11.63], [11.452, 6.359, 12.409], [6.3, 11.507, 5.737], [5.504, 2.768, 11.107], [9.298, 2.018, 7.039], [6.336, 7.91, 1.544], [11.098, 11.538, 7.857], [5.532, 4.759, 4.076], [7.819, 5.136, 4.357], [3.046, 2.35, 1.155], [3.732, 9.302, 11.99], [10.513, 3.35, 5.561], [9.392, 11.581, 9.412], [10.93, 10.733, 4.056], [5.698, 12.189, 0.824]]}}, "structure_relaxed_by_dft": {"cubic_cell_side_angstrom": 12.459, "positions_angstrom": {"H": [[12.097, 10.775, 0.815], [11.373, 8.423, 7.556], [7.764, 9.867, 8.916], [11.25, 7.821, 0.043], [0.345, 7.981, 4.285], [1.003, 7.531, 6.328], [9.711, 9.949, 0.475], [3.158, 5.973, 4.321], [7.138, 10.259, 11.471], [12.431, 5.708, 5.097], [9.295, 10.108, 9.773], [9.24, 9.704, 6.639], [7.733, 8.565, 5.737], [12.052, 11.845, 10.921], [6.518, 2.656, 6.721], [7.464, 10.846, 2.24], [9.761, 7.668, 4.032], [10.899, 9.326, 3.457], [8.833, 8.414, 10.385], [1.995, 11.326, 7.363], [12.403, 8.048, 1.932], [11.908, 8.889, 11.0], [10.782, 6.709, 6.172], [9.11, 9.197, 2.554]], "Si": [[0.636, 11.113, 4.711], [7.324, 0.262, 9.684], [0.968, 1.106, 1.127], [4.693, 8.535, 4.775], [11.143, 4.715, 8.705], [9.499, 11.431, 0.479], [9.825, 10.949, 6.064], [10.285, 5.408, 6.69], [3.195, 12.45, 10.296], [3.692, 7.482, 8.73], [10.006, 12.323, 2.596], [7.409, 11.694, 11.839], [2.618, 6.67, 2.425], [8.229, 1.002, 3.702], [3.042, 7.164, 0.233], [0.609, 9.023, 10.074], [1.307, 6.092, 11.677], [8.012, 5.481, 6.704], [12.235, 9.553, 8.016], [6.059, 0.977, 2.778], [8.997, 3.627, 11.173], [4.956, 0.199, 8.68], [1.792, 10.392, 2.84], [4.835, 6.821, 3.168], [4.235, 4.393, 10.04], [6.85, 9.407, 4.883], [1.227, 4.739, 2.325], [7.665, 9.44, 2.709], [10.917, 2.378, 8.663], [1.0, 8.224, 2.972], [10.641, 12.298, 11.176], [8.322, 7.008, 10.327], [5.103, 5.685, 8.285], [0.126, 0.909, 7.964], [2.506, 3.397, 8.761], [7.425, 2.594, 9.787], [6.4, 7.123, 11.659], [4.954, 3.018, 2.488], [2.027, 10.584, 11.194], [4.673, 12.355, 4.311], [11.515, 1.633, 2.374], [1.052, 11.267, 0.803], [8.69, 6.785, 0.996], [1.544, 10.082, 6.626], [4.242, 1.057, 12.054], [3.045, 1.393, 5.215], [5.123, 8.552, 10.31], [8.961, 3.202, 3.889], [4.745, 4.352, 6.35], [5.082, 10.648, 7.471], [6.493, 9.211, 8.573], [8.31, 0.22, 5.911], [12.27, 2.37, 4.505], [10.711, 2.114, 10.986], [4.673, 5.611, 12.024], [7.515, 3.361, 7.578], [4.002, 10.3, 3.397], [1.672, 4.002, 0.127], [10.091, 3.466, 1.908], [1.903, 3.303, 4.133], [9.438, 6.462, 3.219], [0.895, 5.114, 8.266], [2.768, 5.026, 5.423], [0.859, 0.723, 5.722], [1.596, 6.919, 9.564], [1.554, 1.51, 9.728], [5.94, 3.943, 0.636], [3.576, 8.953, 6.831], [3.982, 2.265, 7.215], [4.991, 10.015, 1.305], [11.344, 5.393, 2.167], [8.242, 4.417, 0.738], [7.083, 6.925, 8.273], [10.138, 5.569, 10.616], [0.925, 6.055, 6.179], [0.447, 2.282, 11.652], [11.494, 6.355, 12.415], [6.298, 11.523, 5.756], [5.518, 2.762, 11.093], [9.31, 2.04, 7.047], [6.312, 7.915, 1.519], [11.122, 11.551, 7.876], [5.532, 4.751, 4.083], [7.822, 5.142, 4.371], [3.039, 2.349, 1.147], [3.722, 9.275, 11.994], [10.508, 3.383, 5.554], [9.393, 11.549, 9.39], [10.907, 10.687, 4.046], [5.707, 12.2, 0.826]]}}, "run_times": ["melt and quenches on learned NEPs in LAMMPS, and an anneal on PET-MAD-S 1.6, 6 runs (114 to 115 atoms): 4,918 to 7,223 s each on 4 vCPUs (AMD EPYC).", "r²SCAN+rVV10 relaxation in VASP, 6 runs (114 to 115 atoms): 326 to 775 s each on 16 vCPUs (AMD EPYC, Intel Xeon).", "r²SCAN response to a field in VASP, 4 runs (114 to 115 atoms): 710 to 2,868 s each on 16 vCPUs (AMD EPYC, Intel Xeon).", "r²SCAN+rVV10 force constants in VASP, 4 runs (114 to 115 atoms): 293 to 716 s each on 16 vCPUs (AMD EPYC, Intel Xeon).", "r²SCAN+rVV10 elastic constants in VASP, 6 runs (114 to 115 atoms): 420 to 808 s each on 16 vCPUs (AMD EPYC, Intel Xeon).", "HSE06 levels in VASP, 4 runs (114 to 115 atoms): 59 to 108 s each on 16 vCPUs (AMD EPYC, Intel Xeon).", "r²SCAN optical spectrum in VASP, 4 runs (114 to 115 atoms): 306 to 372 s each on 16 vCPUs (AMD EPYC)."]}